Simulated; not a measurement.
{"material": "Fe(110) on Nb₂O₅(110) (B-type pentoxide structure)", "family": "metal films on oxides and halides", "design": {"metal": "Fe(110)", "substrate": "Nb2O5(110)"}, "interface": "Fe(110) on Nb₂O₅(110) (B-type pentoxide structure)", "metal_structure": "bcc", "model": "A clean film on a clean face, at 0 K. It is strained to a common cell with at least six of its atoms to a layer, and never to a smaller one or a multiple of that, even where the two lattices match, so it usually meets the face at many different sites. The work of adhesion is the work to part them, or twice the metal's surface energy if that is less. The contact angle follows from it by the Young–Dupré equation.", "method": "r²SCAN+rVV10 with PAW at 450 eV, in the DFT code. The learned potential PET-MAD searched for the face's reconstruction and the film's placing, and DFT relaxed the lowest that it found, with the ceramic's lower half held and the film's outer layers rigid. There is no dipole correction. Each material's crystal and surface energy, and an insulator's band edges, were calculated once beforehand, and aren't among this design's timed runs.", "check_against_measurements": {"summary": "The work of adhesion was compared with published wetting, mostly read at second hand (Harding 1970, Ogino 1973, Li 1992, Gladkikh 2015, and others). Nearly all is of liquid drops, whose works were divided by 0.78, the median ratio of the liquids' measured tensions to the calculated surface energies. On 46 pairs, changes were 0.73 J/m² off, against 0.84 for predicting none, but changes of substrate alone were no better than predicting none, and Fe, Co and Ni on silica came out about 1 J/m² too low. So the least change is supported only for a change of metal. A single contact angle, fitted to all pairs, does better, at 0.60. Pairs that reacted in the laboratory were left out, though some are allowed here, such as Ti on MgO. The angle was not scored, and the height and the barrier are unchecked. Three pairs that were found later, on Y₂O₃ and BaTiO₃, were missed by 0.4 to 0.6 J/m², and leave those figures nearly as they are. Only 16 of the listed crystals were compared, so the rest are unchecked, as are films of Sb, Bi and compounds.", "properties": {"work of adhesion": {"bar": "missed, with an error in a change of 0.73 J/m² where at most 0.45 was allowed, and 73% of signs right where 80% were needed", "least_change_taken_as_resolved": "0.8 J/m²"}}, "failed": {"a work of adhesion's change between two substrates": "an error in a change of 0.68 J/m², against a bar of 0.45 and 0.60 for predicting no change"}}, "warnings": ["A barrier below about 1 eV may be no barrier at all, since r²SCAN's Fermi level stops near its own conduction edge, which lies up to 0.8 eV below HSE06's.", "PET-MAD has no spin and distorts iron films, so this placing is little better than random. A defect left in the film can lower the work by about 0.25 J/m².", "The pair was screened for reactions by a potential with no spin, which can miss this metal's.", "There is no Hubbard U, and no spin unless the metal is a magnet, so electrons that pass to the oxide's cations are poorly described."], "work_of_adhesion_J_per_m2": 1.62, "work_to_part_J_per_m2": 1.62, "work_to_part_before_sides_relax_J_per_m2": 2.8, "work_to_part_by_PET_MAD_J_per_m2": 1.6, "given_back_as_sides_relax_J_per_m2": {"film": 0.14, "ceramic": 1.03}, "contact_angle_degrees": 115, "metal_surface_energy_J_per_m2": 2.84, "ceramic_surface_energy_mean_of_both_faces_J_per_m2": 1.24, "first_layer_above_highest_ceramic_atom_angstrom": 1.47, "first_layer_to_nearest_ceramic_atom": {"Fe–O": {"least_angstrom": 2.02, "mean_angstrom": 2.22, "film_atoms": 13, "film_atoms_near_the_least": 11, "near_means_within_angstrom": 0.35}, "Fe–Nb": {"least_angstrom": 2.28, "mean_angstrom": 2.97, "film_atoms": 13, "film_atoms_near_the_least": 3, "near_means_within_angstrom": 0.35}}, "in_the_top_angstrom_of_a_cell_of_the_bare_face": "2 O and 1 Nb", "area_angstrom2": 73.6, "film_principal_strains": [0.0152, -0.0324], "angle_as_laid_between_film_shortest_in_plane_bond_and_face_shortest_repeat_degrees": 11.8, "k_mesh": [4, 3, 1], "electron_barrier_with_HSE06_edges_eV": 0.49, "ceramic_HSE06_gap_on_its_mesh_eV": 4.18, "barrier_range_over_the_middle_atoms_eV": 0.77, "barrier_definition": "The bulk's HSE06 conduction edge, lined up on the electrostatic potential at the slab's middle atoms, less the slab's r²SCAN+rVV10 Fermi level. The range is the span of those atoms' line-ups. That span is between single sites of a thin, relaxed slab, and isn't the mean's error. In 173 test designs the innermost atoms alone moved the mean by at most about 0.25 eV.", "bulk_HSE06_and_r2SCAN_edges_seconds_on_16_CPUs": 34, "crystals": ["Nb₂O₅ is indexed in C2/c, with a = 12.775 Å, b = 4.868 Å, c = 5.549 Å, β = 105.1°, as DFT relaxed it. It started from the Crystallography Open Database's entry 1528678, which PET-MAD relaxed first."], "structure_relaxed_by_PET_MAD": {"cell_angstrom": [[-1.66, 6.631, 0.0], [-11.097, 0.0, 0.0], [0.0, 0.0, 26.685]], "elements": ["O", "O", "Nb", "Nb", "O", "O", "O", "O", "O", "O", "Nb", "Nb", "O", "O", "O", "O", "Nb", "Nb", "O", "O", "O", "O", "O", "O", "Nb", "Nb", "O", "O", "O", "O", "Nb", "Nb", "O", "O", "O", "O", "O", "O", "Nb", "Nb", "O", "O", "O", "O", "Nb", "Nb", "O", "O", "O", "O", "O", "O", "Nb", "Nb", "O", "O", "Fe", "Fe", "Fe", "Fe", "Fe", "Fe", "Fe", "Fe", "Fe", "Fe", "Fe", "Fe", "Fe", "Fe", "Fe", "Fe", "Fe", "Fe", "Fe", "Fe", "Fe", "Fe", "Fe", "Fe", "Fe", "Fe", "Fe", "Fe", "Fe", "Fe", "Fe", "Fe", "Fe", "Fe", "Fe", "Fe", "Fe", "Fe", "Fe", "Fe", "Fe", "Fe", "Fe", "Fe", "Fe", "Fe", "Fe", "Fe", "Fe", "Fe", "Fe", "Fe"], "positions_angstrom": [[-5.897, 4.59, 5.5], [-11.446, 4.59, 5.5], [-5.351, 2.82, 6.123], [-10.9, 2.82, 6.123], [-5.31, 0.98, 5.635], [-10.859, 0.98, 5.635], [-2.848, 0.565, 6.574], [-8.396, 0.565, 6.574], [-3.672, 3.055, 6.653], [-9.22, 3.055, 6.653], [-6.205, 6.073, 6.728], [-11.754, 6.073, 6.728], [-0.984, 2.692, 7.504], [-6.533, 2.692, 7.504], [-2.113, 5.454, 7.614], [-7.662, 5.454, 7.614], [-2.621, 1.779, 7.975], [-8.17, 1.779, 7.975], [-4.952, 5.135, 8.11], [-10.501, 5.135, 8.11], [-4.486, 0.92, 8.455], [-10.035, 0.92, 8.455], [-1.688, 0.566, 9.093], [-7.237, 0.566, 9.093], [-3.516, 5.09, 9.238], [-9.064, 5.09, 9.238], [-3.047, 3.235, 9.247], [-8.596, 3.235, 9.247], [-5.738, 2.919, 10.468], [-11.264, 2.968, 10.374], [-5.398, 1.112, 10.178], [-10.965, 1.176, 10.132], [-1.663, 5.539, 10.346], [-7.209, 5.567, 10.318], [-4.436, 5.191, 10.974], [-9.95, 5.254, 11.023], [-3.944, 0.968, 11.32], [-9.457, 1.1, 11.223], [-6.396, 4.414, 11.53], [-11.923, 4.416, 11.603], [-1.102, 0.79, 11.698], [-6.697, 0.781, 11.732], [-2.244, 3.368, 12.15], [-7.829, 3.54, 12.266], [-2.573, 0.029, 12.391], [-8.264, 0.167, 12.405], [-5.317, 3.08, 13.872], [-10.897, 3.295, 13.434], [-5.985, 5.44, 13.094], [-11.645, 5.702, 12.974], [-3.372, 5.287, 13.529], [-8.988, 5.596, 13.805], [-3.418, 3.285, 13.72], [-9.102, 3.515, 13.776], [-2.795, 1.244, 13.908], [-8.606, 1.506, 13.883], [-16.357, 11.922, 15.421], [-15.509, 9.666, 15.908], [-14.015, 7.676, 15.467], [-14.012, 12.194, 15.338], [-18.644, 11.303, 14.98], [-17.963, 9.043, 15.678], [-16.332, 7.115, 15.506], [-21.534, 10.331, 16.088], [-20.275, 8.265, 15.544], [-20.406, 12.804, 15.422], [-12.95, 9.968, 15.416], [-22.569, 7.823, 15.426], [-22.671, 12.42, 15.49], [-16.624, 13.165, 17.312], [-15.098, 11.289, 17.316], [-13.931, 8.944, 17.363], [-12.578, 6.908, 17.244], [-19.012, 12.483, 17.247], [-17.43, 10.718, 17.178], [-16.514, 8.324, 17.397], [-21.364, 12.135, 17.387], [-19.668, 9.964, 17.21], [-18.848, 7.738, 17.298], [-23.843, 11.514, 17.261], [-22.762, 9.182, 17.343], [-21.287, 7.286, 17.3], [-16.518, 11.505, 19.166], [-15.154, 9.465, 19.166], [-13.79, 7.424, 19.166], [-14.085, 12.015, 19.166], [-18.952, 10.995, 19.166], [-17.587, 8.954, 19.166], [-16.223, 6.914, 19.166], [-21.385, 10.485, 19.166], [-20.02, 8.444, 19.166], [-20.316, 13.035, 19.166], [-12.721, 9.975, 19.166], [-22.454, 7.934, 19.166], [-22.749, 12.525, 19.166], [-15.984, 12.78, 21.185], [-14.62, 10.74, 21.185], [-13.255, 8.7, 21.185], [-11.891, 6.659, 21.185], [-18.417, 12.27, 21.185], [-17.053, 10.23, 21.185], [-15.688, 8.189, 21.185], [-20.85, 11.76, 21.185], [-19.486, 9.72, 21.185], [-18.122, 7.679, 21.185], [-23.284, 11.25, 21.185], [-21.919, 9.21, 21.185], [-20.555, 7.169, 21.185]]}, "structure_relaxed_by_DFT": {"cell_angstrom": [[-1.66, 6.631, 0.0], [-11.097, 0.0, 0.0], [0.0, 0.0, 26.685]], "elements": ["O", "O", "Nb", "Nb", "O", "O", "O", "O", "O", "O", "Nb", "Nb", "O", "O", "O", "O", "Nb", "Nb", "O", "O", "O", "O", "O", "O", "Nb", "Nb", "O", "O", "O", "O", "Nb", "Nb", "O", "O", "O", "O", "O", "O", "Nb", "Nb", "O", "O", "O", "O", "Nb", "Nb", "O", "O", "O", "O", "O", "O", "Nb", "Nb", "O", "O", "Fe", "Fe", "Fe", "Fe", "Fe", "Fe", "Fe", "Fe", "Fe", "Fe", "Fe", "Fe", "Fe", "Fe", "Fe", "Fe", "Fe", "Fe", "Fe", "Fe", "Fe", "Fe", "Fe", "Fe", "Fe", "Fe", "Fe", "Fe", "Fe", "Fe", "Fe", "Fe", "Fe", "Fe", "Fe", "Fe", "Fe", "Fe", "Fe", "Fe", "Fe", "Fe", "Fe", "Fe", "Fe", "Fe", "Fe", "Fe", "Fe", "Fe", "Fe", "Fe"], "positions_angstrom": [[-5.897, 4.59, 5.5], [-11.446, 4.59, 5.5], [-5.351, 2.82, 6.123], [-10.9, 2.82, 6.123], [-5.31, 0.98, 5.635], [-10.859, 0.98, 5.635], [-2.848, 0.565, 6.574], [-8.396, 0.565, 6.574], [-3.672, 3.055, 6.653], [-9.22, 3.055, 6.653], [-6.205, 6.073, 6.728], [-11.754, 6.073, 6.728], [-0.984, 2.692, 7.504], [-6.533, 2.692, 7.504], [-2.113, 5.454, 7.614], [-7.662, 5.454, 7.614], [-2.621, 1.779, 7.975], [-8.17, 1.779, 7.975], [-4.952, 5.135, 8.11], [-10.501, 5.135, 8.11], [-4.486, 0.92, 8.455], [-10.035, 0.92, 8.455], [-1.688, 0.566, 9.093], [-7.237, 0.566, 9.093], [-3.516, 5.09, 9.238], [-9.064, 5.09, 9.238], [-3.047, 3.235, 9.247], [-8.596, 3.235, 9.247], [-5.728, 2.927, 10.366], [-11.293, 2.935, 10.322], [-5.404, 1.117, 10.183], [-10.982, 1.131, 10.141], [-1.668, 5.559, 10.276], [-7.198, 5.548, 10.316], [-4.387, 5.219, 10.978], [-9.95, 5.238, 10.964], [-3.918, 1.034, 11.292], [-9.464, 1.089, 11.18], [-6.376, 4.382, 11.558], [-11.95, 4.379, 11.544], [-1.123, 0.767, 11.729], [-6.693, 0.798, 11.705], [-2.361, 3.45, 12.006], [-7.85, 3.524, 12.194], [-2.641, 0.078, 12.438], [-8.256, 0.144, 12.379], [-5.424, 2.913, 13.358], [-11.06, 3.198, 13.269], [-6.003, 5.569, 12.977], [-11.667, 5.671, 12.879], [-3.44, 5.367, 13.76], [-9.135, 5.534, 13.717], [-3.642, 3.357, 13.478], [-9.244, 3.417, 13.569], [-2.897, 1.282, 13.976], [-8.782, 1.395, 13.804], [-16.888, 11.365, 15.594], [-15.556, 9.252, 15.594], [-14.174, 7.256, 15.431], [-14.495, 11.83, 15.269], [-19.349, 10.803, 15.401], [-18.071, 8.779, 15.377], [-16.716, 6.743, 15.394], [-21.719, 10.273, 15.82], [-20.426, 8.303, 15.463], [-20.775, 12.814, 15.314], [-13.142, 9.755, 15.32], [-22.845, 7.728, 15.43], [-23.157, 12.194, 15.416], [-16.392, 12.613, 17.523], [-15.023, 10.575, 17.508], [-13.675, 8.509, 17.485], [-12.304, 6.444, 17.444], [-18.82, 12.079, 17.471], [-17.469, 10.022, 17.504], [-16.128, 7.979, 17.526], [-21.23, 11.625, 17.569], [-19.887, 9.519, 17.538], [-18.545, 7.48, 17.447], [-23.695, 11.034, 17.49], [-22.351, 8.957, 17.567], [-20.971, 6.957, 17.464], [-16.933, 11.307, 19.545], [-15.569, 9.267, 19.545], [-14.204, 7.227, 19.545], [-14.5, 11.817, 19.545], [-19.366, 10.797, 19.545], [-18.002, 8.757, 19.545], [-16.637, 6.717, 19.545], [-21.8, 10.287, 19.545], [-20.435, 8.247, 19.545], [-20.731, 12.837, 19.545], [-13.135, 9.777, 19.545], [-22.868, 7.737, 19.545], [-23.164, 12.327, 19.545], [-16.399, 12.582, 21.564], [-15.034, 10.542, 21.564], [-13.67, 8.502, 21.564], [-12.305, 6.462, 21.564], [-18.832, 12.072, 21.564], [-17.467, 10.032, 21.564], [-16.103, 7.992, 21.564], [-21.265, 11.562, 21.564], [-19.901, 9.522, 21.564], [-18.536, 7.482, 21.564], [-23.698, 11.052, 21.564], [-22.334, 9.012, 21.564], [-20.969, 6.972, 21.564]]}, "run_times": ["search of a film's placings with PET-MAD (108 atoms): 196 s on 16 vCPUs (AMD EPYC).", "r²SCAN+rVV10 relaxation of a slab (108 atoms): 2,194 s on 60 vCPUs (AMD EPYC).", "r²SCAN+rVV10 relaxation of a slab, 4 runs (52 to 56 atoms): 207 to 907 s each on 16 vCPUs (Intel Xeon).", "r²SCAN+rVV10 levels of a slab (108 atoms): 189 s on 60 vCPUs (AMD EPYC)."]}